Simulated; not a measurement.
{"formula": "VAu2", "space_group": "Immm", "property": "relaxed structure and ground state", "method": {"name": "PBEsol", "program": "VASP 6.6.1", "in_general": "The crystal is relaxed with density functional theory in VASP, a plane-wave PAW code, using PBEsol, a GGA functional, with spin. DFT starts from a learned potential's guess (PET-MAD or PET-OMat) where that lies near the starting structure, and from the starting structure too where the guess goes far. A few collinear magnetic orders are tried wherever a moment survives, and the relaxation keeps the starting symmetry unless such an order lowers it. All this is at 0 K, for perfectly ordered crystals, without zero-point energy, spin–orbit coupling, a Hubbard U or long-range dispersion forces. VASP gives the energies, forces and stresses, and our own optimiser moves the atoms and the cell, with the stress corrected for the finite cutoff.", "caveats": ["It is sometimes given in Amm2, a subgroup of this structure's Cmcm."]}, "values": {"volume_Å3_per_atom": 15.84, "density_g_per_cm3": 15.55, "formation_energy_eV_per_atom": -0.04, "band_gap_eV": 0.0, "magnetic_order": "antiferromagnetic", "net_spin_moment_μB_per_formula_unit": 0.0, "largest_atomic_spin_moment_μB": 1.68}, "structure": {"cell": {"a": 2.988, "b": 3.802, "c": 8.368}, "sites": [["V", "2a", 0, 0, 0], ["Au", "4i", 0, 0, 0.3361]], "relaxed_in": "PBEsol", "starting_structure": "a measured one from the Crystallography Open Database", "before_relaxation": {"space_group": "Cmcm", "cell": {"a": 8.482, "b": 4.81, "c": 4.684}, "sites": [["V", "4c", 0, 0.22, 0.25], ["Au", "8g", 0.17, 0.72, 0.25]]}}, "measured": ["The calculation began from the structure of COD 1510476 (Zeitschrift für Metallkunde 53, 433, 1962)."], "notes_on_the_results": {"notes": ["Relaxed VAu₂: space group Immm, 3 atoms in the primitive cell, 15.84 Å³ per atom, 15.55 g/cm³", "The crystal began in space group Cmcm with 6 atoms in the primitive cell, and ended within 0.03 Å of this higher symmetry.", "Neighbours: V has 10 Au (8 at 2.78 and 2 at 2.81 Å) and 2 V at 2.99 Å [cuboctahedron]. Au has 7 Au (1 at 2.74, 4 at 2.81 and 2 at 2.99 Å) and 5 V (4 at 2.78 and 1 at 2.81 Å) [cuboctahedron].", "DFT ends in this structure both from the starting structure and from a learned potential's guess.", "Formation energy: −0.040 eV per atom, from bcc V (space group Im-3m) and fcc Au (space group Fm-3m).", "Magnetism: antiferromagnetic, with no net moment. Spins are opposed in all of the V–V pairs at 2.98 Å and in all at 3.00 Å. The spins form alternating (1 0 −1) layers, 2.8 Å apart. The moments within atomic spheres, whose radii are about 0.4 of each atom's shortest bond and so grow with it, are V ±1.68 μB.", "This is the lowest state found from 16 collinear starts. On one structure from earlier in the search, far from the final one, rougher runs with fewer k-points give the states these energies in meV per V, by the share of V–V pairs that are opposed: none at 3.42 Å and 2/3 at 4.83 Å, −79; this order (half at 3.42 Å and 2/3 at 4.83 Å), −76; half at 3.42 Å and 1/3 at 4.83 Å, −49; parallel, 0; all at 3.42 Å and 1/3 at 4.83 Å, +19.3. With each relaxed and with the full k-points, this state lies 100 meV per V below parallel spins. The order that is lowest in the list ends 41 meV per V above this one.", "Band gap (PBEsol): none, so it is a metal. The density of states at the Fermi level, averaged over about 0.1 eV, is 0.82 per eV per atom."]}, "run_times": {"this_calculation": ["VASP, PBEsol single point, 25 runs: from 22 s (6 atoms, 72 k-points, spin-polarised, light settings) to 51 min (12 atoms, 128 k-points, spin-polarised, light settings) on 16 vCPUs, summing to 2.4 h.", "The learned potential PET-OMat, finite-difference Hessian to precondition DFT's relaxation, 10 runs: from 7 s (6 atoms) to 11 s (12 atoms) on 4 vCPUs, summing to 83 s.", "VASP, PBEsol relaxation, 10 runs (spin-polarised): from 4.3 min (6 atoms, 96 k-points, 5 steps) to 68 min (12 atoms, 96 k-points, 13 steps) on 16 vCPUs, summing to 3.7 h.", "VASP, PBEsol single point with band energies (6 atoms, 512 k-points, bands at 654 k-points, spin-polarised): 16 min on 16 vCPUs (AMD EPYC).", "Together these used 101 vCPU-hours."]}}